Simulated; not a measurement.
{"formula": "KBiS2", "space_group": "R-3m", "property": "quasiparticle band gap", "method": {"name": "G₀W₀ from r²SCAN, without phonons or spin–orbit coupling, but for the values that name the coupling", "program": "dft", "known_error": "In our tests on nine simple compounds of Tl, Pb or Bi, G₀W₀ from r²SCAN was 0.3 eV too wide on average with spin–orbit coupling."}, "notes": ["For the gap with spin–orbit coupling, each band edge is moved as the coupling moves it in r²SCAN.", "The DFT code gives the quasiparticle levels, and our own scripts extrapolate them in plane waves and k-points and interpolate them onto a denser mesh of k-points.", "Coordinates of k are in the reciprocal axes of the conventional cell."], "caution": "The crystal's structure or ground state is in some doubt; see the notes after the results.", "structure": {"cell": {"a": 4.105, "c": 22.032}, "sites": [["K", "3a", 0, 0, 0], ["Bi", "3b", 0, 0, 0.5], ["S", "6c", 0, 0, 0.2382]], "relaxed_in": "r²SCAN+rVV10", "starting_structure": "a measured one from the Crystallography Open Database"}, "values": {"band_gap_eV": 2.35, "gap_type": "indirect", "valence_top_at": "near k = (0.12, 0.13, 0)", "conduction_bottom_at": "zone-boundary point k = (0, 0, 1.5)", "least_direct_gap_eV": 2.69, "least_direct_gap_at": "zone-boundary point k = (0, 0, 1.5)", "numerical_error_eV": 0.06, "quasiparticle_weight_at_valence_top": 0.75, "quasiparticle_weight_at_conduction_bottom": 0.8, "gap_between_the_same_states_in_r²SCAN_eV": 1.81, "gap_between_the_same_states_with_bare_exchange_eV": 7.1, "band_gap_with_spin_orbit_eV": 1.78, "least_direct_gap_with_spin_orbit_eV": 2.11}, "measured": ["Measured: band gap 1.55 eV (powder, diffuse reflectance).", "Measured on KBiS2 (alloy, Fm-3m): band gap 1.23 eV (diffuse reflectance)."], "ground_state": {"method": "r²SCAN+rVV10", "program": "dft", "energy_above_hull_meV_per_atom": 0, "band_gap_eV": 1.78, "band_gap_with_spin_orbit_eV": 1.23, "magnetic_order": "none"}, "notes_on_the_results": {"notes": ["G₀W₀ starts from r²SCAN without rVV10, whose gap on this structure is 1.81 eV.", "On 128 k-points, with the screening and the empty bands cut off at 100 eV, G₀W₀'s gap is an unconverged 2.25 eV. Extrapolating the mesh, from 32 and 128 points, changes that by −0.01 eV. Extrapolating the basis, by runs with harder PAW files and cutoffs of up to 400 eV on a coarser mesh, and by a remainder that is fitted to higher cutoffs in small cells, changes it by +0.11 eV. The numerical error is about ±0.06 eV, mostly from the basis.", "The remaining notes are on the crystal's structure and ground state.", "Learned potentials relaxed some other structures of this formula and put them higher, and DFT didn't calculate them, so one may still be lower."]}, "run_times": {"this_property": ["G₀W₀@r²SCAN quasiparticle energies with their ground state, 6 runs (4 atoms): from 5 s (4 k-points, 261 bands, 100 eV screening cutoff) to 38 s (4 k-points, 1,969 bands, 400 eV screening cutoff) on 4 vCPUs, summing to 92 s.", "r²SCAN+rVV10 single point with band energies, 2 runs (4 atoms, 100 k-points): 4 s (bands at 16 k-points) and 4 s (bands at 2 k-points) on 4 vCPUs (AMD EPYC).", "r²SCAN single point, 2 runs (4 atoms): 4 s (100 k-points) and 6 s (392 k-points) on 4 vCPUs (AMD EPYC).", "r²SCAN single point with band energies, 4 runs (4 atoms, 100 k-points): from 4 s (bands at 15 k-points) to 7 s (bands at 69 k-points) on 4 vCPUs (AMD EPYC), summing to 22 s.", "r²SCAN+SOC single point with band energies (4 atoms, 100 k-points, with a search for the band edges over many further k-points): 6 s on 16 vCPUs (AMD EPYC).", "r²SCAN single point with band energies (4 atoms, 100 k-points, bands at 2 k-points): 3 s on 4 vCPUs (AMD EPYC).", "Together these used 11 vCPU-minutes."]}}